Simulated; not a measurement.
{"formula": "KNd(SO4)2·H2O", "space_group": "P2_1/c", "property": "point defect", "of": {"defect": "O vacancy", "site": ["O", "4e", 0.3027, 0.5412, 0.5278]}, "method": {"name": "r²SCAN supercell at one k-point, searched from several starting structures in PBEsol, corrected for its size, and set against HSE06's band edges", "program": "VASP 6.6.1, with our DFT code for the band edges and the permittivity, and pydefect 0.10.1 for the correction", "known_error": "Seven anion vacancies' levels were 0.6 eV from measured ones on average; formation energies were 0.5 eV off for Schottky and Frenkel pairs, nearly all in halides, and a like calculation of neutral oxygen vacancies was 0.8 eV off."}, "notes": ["Aligned by the mean electrostatic potential, HSE06's valence-band top lies 0.83 eV below r²SCAN's, and its conduction-band bottom 0.33 eV above r²SCAN's, whose gap is 6.37 eV with the supercell's settings. The 4f electrons of Nd are held in the core, so any band edge, level or trapping that they would bring is left out. Unless it is said below, a deep level stays put while those edges move, so its depth changes by that edge's shift.", "The remaining notes are on the crystal's structure and ground state.", "Nd is calculated as trivalent, with its 4f electrons held in the core, so their moment and levels are left out. Its PAW file is pslibrary's, regenerated with an added f projector that was set by agreement with VASP.", "The gap in r²SCAN is usually too narrow, but the 4f levels that are left out, above all Pr's and Tb's, can really lie inside a wide gap, and make the real one narrower still."], "caution": "Some of these results are doubtful; see the notes after them.", "values": {"host_band_gap_eV": 7.53, "stable_charges": [0, -2], "transition_levels": [{"charges": "0/-2", "above_valence_band_eV": 5.52, "below_conduction_band_eV": 2.01}], "formation_energy_with_fermi_level_at_valence_band_top_eV": {"0": 1.76, "-2": 12.8}, "formation_energy_with_fermi_level_in_mid_gap_eV": 1.76, "growth_for_these_energies": {"favours_the_defect": "most", "chemical_potentials_from_elements_at_0_K_eV": {"O": -1.72}, "in_equilibrium_with": ["H₂ gas at 1000 K and 1 bar", "solid H₂O from the Materials Project"]}, "opposite_growth": {"chemical_potentials_from_elements_at_0_K_eV": {"O": -1.1}, "in_equilibrium_with": ["O₂ gas at 1000 K and 1 bar"], "adds_to_formation_energy_eV": 0.62}}, "structure": {"cell": {"a": 10.061, "b": 8.497, "c": 10.285, "beta": 118.18}, "sites": [["K", "4e", 0.2149, 0.1845, 0.1907], ["Nd", "4e", 0.2653, 0.6602, 0.0363], ["H", "4e", 0.2734, 0.5147, 0.4254], ["H", "4e", 0.4015, 0.4937, 0.5868], ["S", "4e", 0.0467, 0.6313, 0.1771], ["S", "4e", 0.4822, 0.687, 0.8923], ["O", "4e", 0.0483, 0.746, 0.0688], ["O", "4e", 0.0668, 0.7112, 0.3122], ["O", "4e", 0.0994, 0.049, 0.3868], ["O", "4e", 0.1743, 0.5211, 0.2113], ["O", "4e", 0.3027, 0.5412, 0.5278], ["O", "4e", 0.3329, 0.6082, 0.8333], ["O", "4e", 0.4036, 0.0831, 0.6128], ["O", "4e", 0.4671, 0.6742, 0.2983], ["O", "4e", 0.4755, 0.2634, 0.9555]], "relaxed_in": "r²SCAN", "starting_structure": "a calculated one from the Materials Project"}, "ground_state": {"method": "r²SCAN", "program": "our DFT code", "energy_above_hull_meV_per_atom": 2, "magnetic_order_without_4f_moments": "none"}, "notes_on_the_results": {"notes": ["Charges from +2 to −2 were calculated, in a supercell of 120 atoms whose images lie 10.5 Å apart. There, at one mean-value k-point, away from Γ, VASP relaxed 14 defect structures with PBEsol, and then, with r²SCAN, the best at each charge that the defect held. A relaxation stops, often at its first step in the second functional, once it is predicted to gain under 4 meV more in the first or 8 meV in the second, and that gain is counted. One that runs out of steps may have up to 50 meV left. The size correction (after Kumagai and Oba) uses a static permittivity of 6.6 to 8.0 by axis. Of the nine sites that O has, only three were calculated.", "The level (0/−2) takes more than one electron at once (negative U), and there the charge −1 lies 1.31 eV higher.", "At a charge of 0, its 2 nearest H (at first 0.98 Å away) move by 0.4 to 0.6 Å inwards. At a charge of −2, one O atom nearby moves 1.3 Å, and then has 1 H at 1.00 Å, while 2 other O atoms move 0.7 to 1.0 Å.", "These energies put the crystal 2 meV per atom above its competing phases of other formulas, which is within the functional's error, so it is taken as level with them, which narrows the chemical potentials' range or fixes them.", "It didn't settle on every site, so a lower one may have been missed.", "With the Fermi level at the valence-band top, the formation energy is 8.60 eV at a charge of −1. By these runs that charge is never stable.", "H₂ and O₂ are taken as no richer than at 1000 K and 1 bar, and all else is at 0 K. With the Fermi level less than 1.13 eV below the conduction-band bottom its energy is below zero, so it would form until it had pushed the Fermi level back.", "Only the nearest neighbours are listed, so longer bonds may be left out. HSE06 often makes so wide a gap too narrow, by a few tenths of an eV or, in the widest, by over 2 eV, so levels may lie further from one edge or both than is given, and one just inside the true gap may be missed. The edges' error also passes into the formation energies of charged states, and of those with a shallow or localised carrier."]}, "run_times": {"this_property": ["Our DFT code, r²SCAN single point (60 atoms, 16 k-points): 17 s on 16 vCPUs (Intel Xeon).", "Our DFT code, HSE06 single point (60 atoms, 8 k-points): 2.2 min on 32 vCPUs (AMD EPYC).", "Our DFT code, r²SCAN single point with band energies (60 atoms, 36 k-points, bands at 4 k-points): 14 s on 16 vCPUs (AMD EPYC).", "Our DFT code, r²SCAN DFPT Γ-point phonons, permittivity and Born charges with their ground state (60 atoms, 16 k-points): 63 min on 16 vCPUs (AMD EPYC).", "pydefect, finite-size charge corrections, 13 runs: 2 to 3 s each on 4 vCPUs (AMD EPYC), summing to 28 s.", "Its runs, timed or not, include those on the perfect crystal, and any on an element, but not those behind its hull of competing phases."]}}